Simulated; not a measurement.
{"series": "Si on As in AlAs", "what_changes": "the dopant's concentration, and with it the shape of its ordered array", "about": "These values are gathered from the members' own records, and the series may have further members that aren't given here. A pair of members is compared in the methods that have both. The methods disagree on it if two put it in opposite orders, each by more than any stated margin, and it's otherwise too close to tell if one is within that margin. Signs are counted likewise. A percentage is null where the mean size is within the margin. Agreement between methods doesn't show that they're right.", "quantities": [{"quantity": "free electrons for each dopant, with holes negative", "methods_and_checks": ["Plane-wave PAW calculations in VASP 6.6.1 (our patched build) of ordered supercells with the undoped lattice, on r²SCAN's structures (with rVV10 in a layered host), with no spin–orbit coupling. Our own script unfolds their bands onto the host's."], "members": [{"member": "1.56% of the As sites (3.4×10²⁰ cm⁻³)", "note": "In r²SCAN, TASK and LAK its carriers are neither clearly free nor clearly bound. In r²SCAN, TASK and LAK a band edge isn't well defined."}, {"member": "3.12% of the As sites (6.8×10²⁰ cm⁻³)", "note": "In TASK and LAK it mixes so much with the band that its mass is rough.", "HSE06": -1.0, "r²SCAN": -1.0, "TASK": -1.0, "LAK": -1.0}, {"member": "6.25% of the As sites (1.4×10²¹ cm⁻³)", "note": "In HSE06, r²SCAN, TASK and LAK it mixes so much with the band that its mass is rough.", "HSE06": -1.0, "r²SCAN": -1.0, "TASK": -1.0, "LAK": -1.0}], "agreement": {"margin": 0.15, "all methods": {"on_each_member's_sign": {"agree": 2, "disagree": 0}, "on_each_pair's_order": {"agree": 0, "disagree": 0, "too_close_to_tell": 1}}, "r²SCAN against HSE06": {"on_each_member's_sign": {"agree": 2, "disagree": 0}, "on_each_pair's_order": {"agree": 0, "disagree": 0, "too_close_to_tell": 1}, "mean_difference": 0.0, "mean_absolute_difference_as_percent_of_the_mean_size": 0.0, "mean_absolute_difference_in_changes_between_members_as_percent_of_their_mean_size": null}, "TASK against HSE06": {"on_each_member's_sign": {"agree": 2, "disagree": 0}, "on_each_pair's_order": {"agree": 0, "disagree": 0, "too_close_to_tell": 1}, "mean_difference": 0.0, "mean_absolute_difference_as_percent_of_the_mean_size": 0.0, "mean_absolute_difference_in_changes_between_members_as_percent_of_their_mean_size": null}, "LAK against HSE06": {"on_each_member's_sign": {"agree": 2, "disagree": 0}, "on_each_pair's_order": {"agree": 0, "disagree": 0, "too_close_to_tell": 1}, "mean_difference": 0.0, "mean_absolute_difference_as_percent_of_the_mean_size": 0.0, "mean_absolute_difference_in_changes_between_members_as_percent_of_their_mean_size": null}}}, {"quantity": "the change in the gap between the host's band edges, at the undoped lattice, in eV", "methods_and_checks": ["Plane-wave PAW calculations in VASP 6.6.1 (our patched build) of ordered supercells with the undoped lattice, on r²SCAN's structures (with rVV10 in a layered host), with no spin–orbit coupling. Our own script unfolds their bands onto the host's. None of these functionals has the carriers' dynamical screening, which narrows a real doped crystal's gap, and only the hybrid has part of their exchange. The gap's narrowing by carriers missed our check: for Si in β-Ga₂O₃ and Zn in GaAs, HSE06 gave only about 12% of that inferred from measurements, and the meta-GGAs about 5%. For 11 isovalent dopants in tetrahedral hosts and In₂O₃, HSE06's change of gap, with the lattice free, always had the measured sign, and a median error of 0.02 eV, or 18% (15 to 34% in the meta-GGAs). It missed our check on the differences between one host's dopants. The array's shape matters. For 147 dopants in two shapes of cell, scaled to one concentration, r²SCAN's change of gap differed by a median of 0.012 eV (28% of it), and for one in ten by over 0.04 eV, or more than its own size. The edges are the host's own, at Γ and at X, and each is the mean of any states that the dopant splits, at one k-point of the cell. Its own states, a split-off one or another valley may lie further into the gap."], "members": [{"member": "1.56% of the As sites (3.4×10²⁰ cm⁻³)", "note": "In r²SCAN, TASK and LAK its carriers are neither clearly free nor clearly bound. In r²SCAN, TASK and LAK a band edge isn't well defined."}, {"member": "3.12% of the As sites (6.8×10²⁰ cm⁻³)", "note": "In TASK and LAK it mixes so much with the band that its mass is rough.", "HSE06": -0.143, "r²SCAN": -0.123, "TASK": -0.151, "LAK": -0.126}, {"member": "6.25% of the As sites (1.4×10²¹ cm⁻³)", "note": "In HSE06, r²SCAN, TASK and LAK it mixes so much with the band that its mass is rough.", "HSE06": -0.198, "r²SCAN": -0.178, "TASK": -0.221, "LAK": -0.18}], "agreement": {"margin": 0.01, "all methods": {"on_each_member's_sign": {"agree": 2, "disagree": 0}, "on_each_pair's_order": {"agree": 1, "disagree": 0}}, "r²SCAN against HSE06": {"on_each_member's_sign": {"agree": 2, "disagree": 0}, "on_each_pair's_order": {"agree": 1, "disagree": 0}, "mean_difference": 0.02, "mean_absolute_difference_as_percent_of_the_mean_size": 11.7, "mean_absolute_difference_in_changes_between_members_as_percent_of_their_mean_size": 0.0}, "TASK against HSE06": {"on_each_member's_sign": {"agree": 2, "disagree": 0}, "on_each_pair's_order": {"agree": 1, "disagree": 0}, "mean_difference": -0.0155, "mean_absolute_difference_as_percent_of_the_mean_size": 9.1, "mean_absolute_difference_in_changes_between_members_as_percent_of_their_mean_size": 27.3}, "LAK against HSE06": {"on_each_member's_sign": {"agree": 2, "disagree": 0}, "on_each_pair's_order": {"agree": 1, "disagree": 0}, "mean_difference": 0.0175, "mean_absolute_difference_as_percent_of_the_mean_size": 10.3, "mean_absolute_difference_in_changes_between_members_as_percent_of_their_mean_size": 1.8}}}, {"quantity": "the change in the gap once the lattice is free, in eV", "methods_and_checks": ["Plane-wave PAW calculations in VASP 6.6.1 (our patched build) of ordered supercells with the undoped lattice, on r²SCAN's structures (with rVV10 in a layered host), with no spin–orbit coupling. Our own script unfolds their bands onto the host's. None of these functionals has the carriers' dynamical screening, which narrows a real doped crystal's gap, and only the hybrid has part of their exchange. The gap's narrowing by carriers missed our check: for Si in β-Ga₂O₃ and Zn in GaAs, HSE06 gave only about 12% of that inferred from measurements, and the meta-GGAs about 5%. For 11 isovalent dopants in tetrahedral hosts and In₂O₃, HSE06's change of gap, with the lattice free, always had the measured sign, and a median error of 0.02 eV, or 18% (15 to 34% in the meta-GGAs). It missed our check on the differences between one host's dopants. The array's shape matters. For 147 dopants in two shapes of cell, scaled to one concentration, r²SCAN's change of gap differed by a median of 0.012 eV (28% of it), and for one in ten by over 0.04 eV, or more than its own size. The edges are the host's own, at Γ and at X, and each is the mean of any states that the dopant splits, at one k-point of the cell. Its own states, a split-off one or another valley may lie further into the gap. To that is added the undoped host's change of gap, in r²SCAN, under the strain that would free the doped cell."], "members": [{"member": "1.56% of the As sites (3.4×10²⁰ cm⁻³)", "note": "In r²SCAN, TASK and LAK its carriers are neither clearly free nor clearly bound. In r²SCAN, TASK and LAK a band edge isn't well defined."}, {"member": "3.12% of the As sites (6.8×10²⁰ cm⁻³)", "note": "In TASK and LAK it mixes so much with the band that its mass is rough.", "HSE06": -0.141, "r²SCAN": -0.121, "TASK": -0.149, "LAK": -0.124}, {"member": "6.25% of the As sites (1.4×10²¹ cm⁻³)", "note": "In HSE06, r²SCAN, TASK and LAK it mixes so much with the band that its mass is rough.", "HSE06": -0.195, "r²SCAN": -0.175, "TASK": -0.218, "LAK": -0.177}], "agreement": {"margin": 0.01, "all methods": {"on_each_member's_sign": {"agree": 2, "disagree": 0}, "on_each_pair's_order": {"agree": 1, "disagree": 0}}, "r²SCAN against HSE06": {"on_each_member's_sign": {"agree": 2, "disagree": 0}, "on_each_pair's_order": {"agree": 1, "disagree": 0}, "mean_difference": 0.02, "mean_absolute_difference_as_percent_of_the_mean_size": 11.9, "mean_absolute_difference_in_changes_between_members_as_percent_of_their_mean_size": 0.0}, "TASK against HSE06": {"on_each_member's_sign": {"agree": 2, "disagree": 0}, "on_each_pair's_order": {"agree": 1, "disagree": 0}, "mean_difference": -0.0155, "mean_absolute_difference_as_percent_of_the_mean_size": 9.2, "mean_absolute_difference_in_changes_between_members_as_percent_of_their_mean_size": 27.8}, "LAK against HSE06": {"on_each_member's_sign": {"agree": 2, "disagree": 0}, "on_each_pair's_order": {"agree": 1, "disagree": 0}, "mean_difference": 0.0175, "mean_absolute_difference_as_percent_of_the_mean_size": 10.4, "mean_absolute_difference_in_changes_between_members_as_percent_of_their_mean_size": 1.9}}}, {"quantity": "the lattice's mean linear strain over the dopants' density, in Å³", "methods_and_checks": ["r²SCAN in VASP 6.6.1 (our patched build): the stress of an ordered supercell, relaxed at the undoped lattice, over the host's stiffness. Against measured lattices, for 17 dopants in Si, Ge, diamond, GaAs, GaSb and two oxides, the median error in the strain over the dopants' density was 0.25 Å³, or 9%, with every sign right, which passed our check. In those oxides, Nb's in SrTiO₃ was 1% too large, and Sn's in In₂O₃ 37% too small. It has no layered host."], "members": [{"member": "1.56% of the As sites (3.4×10²⁰ cm⁻³)", "note": "In r²SCAN, TASK and LAK its carriers are neither clearly free nor clearly bound. In r²SCAN, TASK and LAK a band edge isn't well defined.", "r²SCAN": 0.64}, {"member": "3.12% of the As sites (6.8×10²⁰ cm⁻³)", "note": "In TASK and LAK it mixes so much with the band that its mass is rough.", "r²SCAN": 0.62}, {"member": "6.25% of the As sites (1.4×10²¹ cm⁻³)", "note": "In HSE06, r²SCAN, TASK and LAK it mixes so much with the band that its mass is rough.", "r²SCAN": 0.54}]}, {"quantity": "the Fermi level's depth into the valence band, in eV", "methods_and_checks": ["Plane-wave PAW calculations in VASP 6.6.1 (our patched build) of ordered supercells with the undoped lattice, on r²SCAN's structures (with rVV10 in a layered host), with no spin–orbit coupling. Our own script unfolds their bands onto the host's. The rise of the absorption edge, or of the Fermi level over the valence edge, missed our check: for 10 donors in oxides and GaN, HSE06's was always above the measured one, by a median of 0.24 eV, or 82%, and the meta-GGAs' by 0.23 to 0.29 eV. It had the right order in 39 of the 41 pairs of one lab's samples that differ by over 0.05 eV. Between two shapes of cell, for 120 donors and acceptors in r²SCAN, the dopant's effect on the Fermi level differed by a median of 0.006 eV (2% of its depth), and for one in ten by over 0.04 eV (9%). Its effect on the mass differed by under 4% of the mass for nine in ten."], "members": [{"member": "3.12% of the As sites (6.8×10²⁰ cm⁻³)", "note": "In TASK and LAK it mixes so much with the band that its mass is rough.", "HSE06": 0.126, "r²SCAN": 0.118, "TASK": 0.114, "LAK": 0.119}, {"member": "6.25% of the As sites (1.4×10²¹ cm⁻³)", "note": "In HSE06, r²SCAN, TASK and LAK it mixes so much with the band that its mass is rough.", "HSE06": 0.192, "r²SCAN": 0.18, "TASK": 0.176, "LAK": 0.182}], "agreement": {"margin": 0.03, "all methods": {"on_each_member's_sign": {"agree": 2, "disagree": 0}, "on_each_pair's_order": {"agree": 1, "disagree": 0}}, "r²SCAN against HSE06": {"on_each_member's_sign": {"agree": 2, "disagree": 0}, "on_each_pair's_order": {"agree": 1, "disagree": 0}, "mean_difference": -0.01, "mean_absolute_difference_as_percent_of_the_mean_size": 6.3, "mean_absolute_difference_in_changes_between_members_as_percent_of_their_mean_size": 6.1}, "TASK against HSE06": {"on_each_member's_sign": {"agree": 2, "disagree": 0}, "on_each_pair's_order": {"agree": 1, "disagree": 0}, "mean_difference": -0.014, "mean_absolute_difference_as_percent_of_the_mean_size": 8.8, "mean_absolute_difference_in_changes_between_members_as_percent_of_their_mean_size": 6.1}, "LAK against HSE06": {"on_each_member's_sign": {"agree": 2, "disagree": 0}, "on_each_pair's_order": {"agree": 1, "disagree": 0}, "mean_difference": -0.0085, "mean_absolute_difference_as_percent_of_the_mean_size": 5.3, "mean_absolute_difference_in_changes_between_members_as_percent_of_their_mean_size": 4.5}}}, {"quantity": "the holes' optical mass, in free electron masses", "methods_and_checks": ["Plane-wave PAW calculations in VASP 6.6.1 (our patched build) of ordered supercells with the undoped lattice, on r²SCAN's structures (with rVV10 in a layered host), with no spin–orbit coupling. Our own script unfolds their bands onto the host's. The masses missed our check against measured plasma energies: for 10 pairs of host and dopant, HSE06's median error was 32%, and the meta-GGAs' 19 to 34%. In HSE06, Mo in In₂O₃ got no mass, and counts as a miss. P in Ge was within 1%, Sn in In₂O₃ about 10% too light, C in GaAs 45% too heavy, and Nb in SrTiO₃ 65% too light. Two labs' masses for Al in ZnO themselves differ by a factor of 1.8. Between two shapes of cell, for 120 donors and acceptors in r²SCAN, the dopant's effect on the Fermi level differed by a median of 0.006 eV (2% of its depth), and for one in ten by over 0.04 eV (9%). Its effect on the mass differed by under 4% of the mass for nine in ten."], "members": [{"member": "3.12% of the As sites (6.8×10²⁰ cm⁻³)", "note": "In TASK and LAK it mixes so much with the band that its mass is rough.", "HSE06": 0.519, "r²SCAN": 0.545, "TASK": 0.55, "LAK": 0.565}, {"member": "6.25% of the As sites (1.4×10²¹ cm⁻³)", "note": "In HSE06, r²SCAN, TASK and LAK it mixes so much with the band that its mass is rough.", "HSE06": 0.528, "r²SCAN": 0.558, "TASK": 0.556, "LAK": 0.576}], "agreement": {"margin": 0.04, "all methods": {"on_each_member's_sign": {"agree": 2, "disagree": 0}, "on_each_pair's_order": {"agree": 0, "disagree": 0, "too_close_to_tell": 1}}, "r²SCAN against HSE06": {"on_each_member's_sign": {"agree": 2, "disagree": 0}, "on_each_pair's_order": {"agree": 0, "disagree": 0, "too_close_to_tell": 1}, "mean_difference": 0.028, "mean_absolute_difference_as_percent_of_the_mean_size": 5.3, "mean_absolute_difference_in_changes_between_members_as_percent_of_their_mean_size": null}, "TASK against HSE06": {"on_each_member's_sign": {"agree": 2, "disagree": 0}, "on_each_pair's_order": {"agree": 0, "disagree": 0, "too_close_to_tell": 1}, "mean_difference": 0.0295, "mean_absolute_difference_as_percent_of_the_mean_size": 5.6, "mean_absolute_difference_in_changes_between_members_as_percent_of_their_mean_size": null}, "LAK against HSE06": {"on_each_member's_sign": {"agree": 2, "disagree": 0}, "on_each_pair's_order": {"agree": 0, "disagree": 0, "too_close_to_tell": 1}, "mean_difference": 0.047, "mean_absolute_difference_as_percent_of_the_mean_size": 9.0, "mean_absolute_difference_in_changes_between_members_as_percent_of_their_mean_size": null}}}, {"quantity": "the holes' optical mass over that of the undoped host's rigid bands with as many, less one, in %", "methods_and_checks": ["Plane-wave PAW calculations in VASP 6.6.1 (our patched build) of ordered supercells with the undoped lattice, on r²SCAN's structures (with rVV10 in a layered host), with no spin–orbit coupling. Our own script unfolds their bands onto the host's. Between two shapes of cell, for 120 donors and acceptors in r²SCAN, the dopant's effect on the Fermi level differed by a median of 0.006 eV (2% of its depth), and for one in ten by over 0.04 eV (9%). Its effect on the mass differed by under 4% of the mass for nine in ten."], "members": [{"member": "3.12% of the As sites (6.8×10²⁰ cm⁻³)", "note": "In TASK and LAK it mixes so much with the band that its mass is rough.", "HSE06": -1.0, "r²SCAN": 0.0, "TASK": 1.0, "LAK": 1.0}, {"member": "6.25% of the As sites (1.4×10²¹ cm⁻³)", "note": "In HSE06, r²SCAN, TASK and LAK it mixes so much with the band that its mass is rough.", "HSE06": -4.0, "r²SCAN": -2.0, "TASK": -2.0, "LAK": -2.0}], "agreement": {"margin": 8.0, "all methods": {"on_each_member's_sign": {"agree": 0, "disagree": 0, "too_close_to_tell": 2}, "on_each_pair's_order": {"agree": 0, "disagree": 0, "too_close_to_tell": 1}}, "r²SCAN against HSE06": {"on_each_member's_sign": {"agree": 0, "disagree": 0, "too_close_to_tell": 2}, "on_each_pair's_order": {"agree": 0, "disagree": 0, "too_close_to_tell": 1}, "mean_difference": 1.5, "mean_absolute_difference_as_percent_of_the_mean_size": null, "mean_absolute_difference_in_changes_between_members_as_percent_of_their_mean_size": null}, "TASK against HSE06": {"on_each_member's_sign": {"agree": 0, "disagree": 0, "too_close_to_tell": 2}, "on_each_pair's_order": {"agree": 0, "disagree": 0, "too_close_to_tell": 1}, "mean_difference": 2.0, "mean_absolute_difference_as_percent_of_the_mean_size": null, "mean_absolute_difference_in_changes_between_members_as_percent_of_their_mean_size": null}, "LAK against HSE06": {"on_each_member's_sign": {"agree": 0, "disagree": 0, "too_close_to_tell": 2}, "on_each_pair's_order": {"agree": 0, "disagree": 0, "too_close_to_tell": 1}, "mean_difference": 2.0, "mean_absolute_difference_as_percent_of_the_mean_size": null, "mean_absolute_difference_in_changes_between_members_as_percent_of_their_mean_size": null}}}]}